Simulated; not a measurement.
{"formula": "La2Mg4PdAu", "space_group": "Amm2", "property": "orbital make-up of the electronic states", "method": {"name": "r²SCAN, with Löwdin's projections of the states", "program": "our DFT code", "known_error": "In our tests on 61 crystals, our DFT code and VASP agreed within 0.05 eV on a centre and 1 point on a share nine times in ten, but another choice of orbitals often changes a share by 10 to 60% of itself, and typically moves a centre by 0.1 eV, or by 0.3 for an early metal's d and 0.7 for a metal's p."}, "notes": ["Our DFT code projects the states on free atoms' orbitals, made orthogonal by Löwdin's method, and our own script averages over energy, so counts and shares are approximate.", "A shell's centre is the mean energy of the middle 80% of its filled states, over all its element's atoms, and its marks are the means around their 10% and 90% points. Its count includes its share of the bonds, so a formally empty shell has one too.", "Energies are from the Fermi level, and states are counted down to −12 eV, or −17 for La 5d. A shell may have gaps between its marks, so its centre is a mean and needn't be a level. Weight in a distant band can pull a mark far out, and the centre too.", "Densities of states are of both spins, and are converged to about 5%, except beside narrow peaks and in dips. Those at the Fermi level are averaged over about 0.1 eV, so beside a steep edge they take in its tail.", "The rest of the states lies in shells that aren't named, such as most elements' outer s, or in no orbital, as between the atoms. Most metals' empty p shells aren't projected on, so their neighbours' counts and shares take in part of that weight.", "The d shell of La is wide enough to take in part of the neighbours' states, so its weight in the filled states and at the Fermi level can be too high.", "The f shell of La is empty in the free atom, so its count is mixed in from other states, and its weight in the filled states and at the Fermi level depends much on the projection.", "These states are calculated without spin–orbit coupling, which would split Au 5d."], "values": {"filled_shells": {"La 5d": {"electrons_per_atom": 2.7, "centre_eV": -1.75, "lower_mark_eV": -4.6, "upper_mark_eV": -0.2}, "La 4f": {"electrons_per_atom": 0.2, "centre_eV": -1.47, "lower_mark_eV": -4.5, "upper_mark_eV": -0.2}, "Pd 4d": {"electrons_per_atom": 9.5, "centre_eV": -3.35, "lower_mark_eV": -3.8, "upper_mark_eV": -2.6}, "Au 5d": {"electrons_per_atom": 9.7, "centre_eV": -5.29, "lower_mark_eV": -5.5, "upper_mark_eV": -4.8}}, "states_at_the_fermi_level_per_eV_per_atom": 0.5, "mean_states_per_eV_per_atom_in_ranges_from_the_fermi_level": {"−1.5 to 0 eV": 0.53, "−0.3 to 0 eV": 0.53, "0 to 0.3 eV": 0.56, "0 to 1.5 eV": 0.74}, "shares_at_the_fermi_level_percent": {"La 5d": 53, "La 4f": 5, "Pd 4d": 2, "Au 5d": 1, "the rest": 39}, "states_at_the_fermi_level_per_eV_per_atom_of_its_element": {"La 5d": 1.07, "La 4f": 0.096, "Pd 4d": 0.088, "Au 5d": 0.04}}, "structure": {"cell": {"a": 8.284, "b": 4.455, "c": 10.528}, "sites": [["La", "2a", 0, 0, 0], ["La", "2b", 0.5, 0, 0.1154], ["Mg", "4c", 0.1919, 0, 0.7105], ["Mg", "4c", 0.3011, 0, 0.4029], ["Pd", "2a", 0, 0, 0.279], ["Au", "2b", 0.5, 0, 0.8271]], "relaxed_in": "r²SCAN", "starting_structure": "a calculated one from the Open Quantum Materials Database"}, "ground_state": {"method": "r²SCAN", "program": "our DFT code", "energy_above_hull_meV_per_atom": 0, "magnetic_order": "none"}, "notes_on_the_results": {"notes": ["Within 1.5 eV of the Fermi level the density of states, per eV and atom and averaged over about 0.1 eV, is highest (1.35) at the upper end of that range. Within 1.5 eV of the Fermi level it is lowest (0.33) at +0.95 eV."]}, "run_times": {"this_property": ["Our DFT code, r²SCAN single point with density of states (8 atoms, 405 k-points, 2,048-point k-mesh for the density of states): 49 s on 16 vCPUs (AMD EPYC)."]}}